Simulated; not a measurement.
{"formula": "CrCo6Al5", "space_group": "Cmmm", "property": "electric field gradients and quadrupole couplings", "method": {"name": "r²SCAN", "program": "dft", "known_error": "In our tests on 74 crystals, none a known magnet or with a U, 83 quadrupole couplings lay typically 10% from the measured ones, but small ones can be far off, and in four salts with nearly degenerate d orbitals Fe's Mössbauer splittings were mostly 1.6 to 3 times too large."}, "notes": ["The gradients are for atoms at rest. Vzz is the tensor's principal value of largest size. A coupling is the size of eQVzz/h, for the isotope's tabulated quadrupole moment Q (Stone, IAEA, INDC(NDS)-0833, 2021). A site's number counts its element's sites in the structure's order.", "The gradients are those of the magnetic state, whose order, uneven filling of the orbitals or slight distortion can give a site a gradient or an asymmetry that the structure's symmetry forbids. Where it makes a site's atoms differ, the largest is given. An NQR line leaves out the hyperfine field of that order, which would split it.", "The remaining notes are on the crystal's structure and ground state.", "r²SCAN puts the magnetic metals Cr, Fe and Co too low in energy beside many of their compounds, so one that has been made can seem unstable, most of all where that element is among its competing phases.", "r²SCAN can give a metal moments that are too large, or that the real one lacks, and can choose the wrong order."], "caution": "Some of these results are doubtful; see the notes after them.", "values": {"sites": {"Cr": {"Vzz_1e21_V_per_m2": -0.44, "asymmetry": 0.76, "isotope": "53Cr", "quadrupole_coupling_size_MHz": 1.6, "highest_NQR_line_MHz": 0.876}, "Co1": {"Vzz_1e21_V_per_m2": 0.84, "asymmetry": 0.26, "isotope": "59Co", "quadrupole_coupling_size_MHz": 8.56, "highest_NQR_line_MHz": 1.82}, "Co2": {"Vzz_1e21_V_per_m2": 0.8, "asymmetry": 0.43, "isotope": "59Co", "quadrupole_coupling_size_MHz": 8.12, "highest_NQR_line_MHz": 1.71}, "Al1": {"Vzz_1e21_V_per_m2": -0.66, "asymmetry": 0.01, "Vzz_axis": "along c", "isotope": "27Al", "quadrupole_coupling_size_MHz": 2.34, "highest_NQR_line_MHz": 0.703}, "Al2": {"Vzz_1e21_V_per_m2": 0.32, "asymmetry": 0.32, "Vzz_axis": "along c", "isotope": "27Al", "quadrupole_coupling_size_MHz": 1.14, "highest_NQR_line_MHz": 0.335}, "Al3": {"Vzz_1e21_V_per_m2": 0.15, "asymmetry": 0.17, "Vzz_axis": "along c", "isotope": "27Al", "quadrupole_coupling_size_MHz": 0.531, "highest_NQR_line_MHz": 0.158}}}, "structure": {"cell": {"a": 4.045, "b": 12.133, "c": 5.581}, "sites": [["Cr", "2a", 0, 0, 0], ["Co", "4l", 0, 0.5, 0.2494], ["Co", "8n", 0, 0.1666, 0.2502], ["Al", "2d", 0, 0, 0.5], ["Al", "4i", 0, 0.3347, 0], ["Al", "4j", 0, 0.3336, 0.5]], "relaxed_in": "r²SCAN", "starting_structure": "a calculated one from the Alexandria database"}, "ground_state": {"method": "r²SCAN", "program": "dft", "energy_above_hull_meV_per_atom": 47, "magnetic_order": "antiferromagnetic"}, "notes_on_the_results": {"notes": ["By Löwdin's projections, Al1's p orbital along the axis of Vzz holds 0.92 electrons, and the two across it 0.80 each on average; Al2's p orbital along the axis of Vzz holds 0.78 electrons, and the two across it 0.85 each on average; Al3's p orbital along the axis of Vzz holds 0.80 electrons, and the two across it 0.82 each on average. These counts move charge from anions to cations, so they compare only between sites with like neighbours, and to about 0.03 electron. In our tests an imbalance of under 0.2 electron followed the gradient poorly.", "At Cr, Co1 and Co2, a coarser mesh of k-points may change the gradient by up to a quarter, or by 0.04 × 10²¹ V/m² where it is small."]}, "run_times": {"this_property": ["r²SCAN single point with electric field gradients, 2 runs (24 atoms, spin-polarised): 56 s (324 k-points) and 1.8 min (800 k-points) on 16 vCPUs (AMD EPYC).", "r²SCAN single point (24 atoms, 384 k-points, spin-polarised): 58 s on 16 vCPUs (AMD EPYC).", "Together these used 59 vCPU-minutes."]}}